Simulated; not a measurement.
{"formula": "C5H6NO3P", "space_group": "Pna2_1", "property": "orbital make-up of the electronic states", "method": {"name": "r²SCAN+rVV10, with Löwdin's projections of the states", "program": "our DFT code", "known_error": "In our tests on 61 crystals, our DFT code and VASP agreed within 0.05 eV on a centre and 1 point on a share nine times in ten, but another choice of orbitals often changes a share by 10 to 60% of itself, and typically moves a centre by 0.1 eV, or by 0.3 for an early metal's d and 0.7 for a metal's p."}, "notes": ["Our DFT code projects the states on free atoms' orbitals, made orthogonal by Löwdin's method, and our own script averages over energy, so counts and shares are approximate.", "A shell's centre is the mean energy of the middle 80% of its filled states, over all its element's atoms, and its marks are the means around their 10% and 90% points. Its count includes its share of the bonds, so a formally empty shell has one too.", "Energies are from the valence-band top, and states are counted down to −12 eV. A shell may have gaps between its marks, so its centre is a mean and needn't be a level. Weight in a distant band can pull a mark far out, and the centre too.", "The shares of the highest filled and the lowest empty state are means over any states that are degenerate with them. Those within 0.3 eV can differ, since a flatter band nearby can outweigh that state.", "The rest of the states lies in shells that aren't named, such as most elements' outer s, or in no orbital, as between the atoms.", "The remaining notes are on the crystal's structure and ground state.", "In a crystal of molecules, the gap in r²SCAN+rVV10 was typically 35 to 45% narrower than by G₀W₀ in our tests."], "caution": "Some of these results are doubtful; see the notes after them.", "values": {"filled_shells": {"C 2p": {"electrons_per_atom": 2.9, "centre_eV": -4.59, "lower_mark_eV": -9.7, "upper_mark_eV": -1.0}, "H 1s": {"electrons_per_atom": 0.6, "centre_eV": -6.0, "lower_mark_eV": -10.0, "upper_mark_eV": -3.0}, "P 3p": {"electrons_per_atom": 1.3, "centre_eV": -4.94, "lower_mark_eV": -8.8, "upper_mark_eV": -2.4}, "O 2p": {"electrons_per_atom": 5.0, "centre_eV": -2.23, "lower_mark_eV": -6.5, "upper_mark_eV": -0.4}, "N 2p": {"electrons_per_atom": 3.5, "centre_eV": -5.99, "lower_mark_eV": -10.7, "upper_mark_eV": -1.6}}, "shares_within_0.3_eV_of_the_valence_band_top_percent": {"O 2p": 86, "C 2p": 8, "N 2p": 2, "P 3p": 1, "the rest": 2}, "shares_within_0.3_eV_of_the_conduction_band_bottom_percent": {"C 2p": 72, "N 2p": 22, "O 2p": 2, "P 3p": 1, "the rest": 4}, "shares_of_the_highest_filled_state_percent": {"O 2p": 90, "C 2p": 4, "N 2p": 3, "P 3p": 1, "the rest": 2}, "shares_of_the_lowest_empty_state_percent": {"C 2p": 71, "N 2p": 21, "P 3p": 2, "O 2p": 1, "the rest": 5}}, "structure": {"cell": {"a": 7.343, "b": 10.804, "c": 7.684}, "sites": [["C", "4a", 0.1101, 0.2547, 0], ["C", "4a", 0.1427, 0.377, 0.0428], ["C", "4a", 0.2015, 0.1904, 0.2783], ["C", "4a", 0.2059, 0.4054, 0.2083], ["C", "4a", 0.2363, 0.311, 0.3294], ["H", "4a", 0.0204, 0.3519, 0.6329], ["H", "4a", 0.0594, 0.2253, 0.8742], ["H", "4a", 0.1058, 0.0709, 0.0851], ["H", "4a", 0.1171, 0.4478, 0.9468], ["H", "4a", 0.2153, 0.1124, 0.3653], ["H", "4a", 0.2328, 0.5013, 0.2418], ["P", "4a", 0.1925, 0.845, 0.0509], ["O", "4a", 0.0466, 0.9427, 0.0435], ["O", "4a", 0.1333, 0.4079, 0.6323], ["O", "4a", 0.149, 0.7242, 0.1387], ["N", "4a", 0.1399, 0.1658, 0.1179]], "relaxed_in": "r²SCAN+rVV10", "starting_structure": "a measured one from the Crystallography Open Database"}, "ground_state": {"method": "r²SCAN+rVV10", "program": "our DFT code", "energy_above_hull_meV_per_atom": 186, "magnetic_order": "none"}, "notes_on_the_results": {"notes": ["What a shell has below the lowest energy that is counted, as in the 2s bands of N, O and F, is left out, so its count can be short. That limit may run through a band here, so the marks and centres of N 2p may depend on it.", "The remaining notes are on the crystal's structure and ground state.", "Its volume ends 5% smaller than in the measured structure from which it began. The calculation leaves out thermal and zero-point expansion."]}, "run_times": {"this_property": ["Our DFT code, r²SCAN+rVV10 single point with density of states (64 atoms, 48 k-points, 320-point k-mesh for the density of states): 4.6 min on 16 vCPUs (Intel Xeon)."]}}